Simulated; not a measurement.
{"formula": "Li2Al2Si4O11(OH)2·H2O", "space_group": "P1", "property": "effective masses", "method": {"name": "r²SCAN without spin–orbit coupling or phonons, as the bare bands' conductivity masses, averaged over each edge's carriers at 300 K", "program": "The DFT code and BoltzTraP2 26.3.1", "known_error": "We have no test on bands as narrow as its holes', whose masses depend strongly on the functional, and whose real carriers often hop as small polarons, while in our tests the electrons' masses of 12 semiconductors were 8% off HSE06's."}, "notes": ["A carrier's mass is the harmonic mean over directions.", "The distance to the next band is the least at one k-point, among the states within 0.1 eV of the edge.", "A density-of-states mass gives the effective density of states at 300 K, and can lie under the conductivity mass where a band isn't parabolic.", "Values are capped at 50 mₑ. A heavier mass is only rough, and the interpolation's noise can make it far too light.", "The remaining notes are on the crystal's structure and ground state.", "The gap in r²SCAN is typically 20 to 30% too narrow, by our tests."], "caution": "The crystal's structure or ground state is in some doubt; see the notes after the results.", "structure": {"cell": {"a": 4.95, "b": 7.528, "c": 8.412, "alpha": 68.09, "beta": 87.69, "gamma": 88.19}, "sites": [["Li", "1a", 0, 0, 0], ["Li", "1a", 0.4866, 0.2975, 0.4026], ["Al", "1a", 0.4751, 0.2279, 0.0877], ["Al", "1a", 0.9841, 0.2756, 0.5978], ["H", "1a", 0.424, 0.6695, 0.2647], ["H", "1a", 0.5353, 0.5509, 0.1611], ["H", "1a", 0.8354, 0.5676, 0.4058], ["H", "1a", 0.9736, 0.6668, 1.0294], ["Si", "1a", 0.3435, 0.6703, 0.8506], ["Si", "1a", 0.4865, 0.0888, 0.7949], ["Si", "1a", 0.8544, 0.6856, 0.6176], ["Si", "1a", 0.9752, 0.1019, 0.328], ["O", "1a", 0.1178, 0.2273, 0.4229], ["O", "1a", 0.128, 0.7487, 0.9969], ["O", "1a", 0.1698, 0.1017, 0.1686], ["O", "1a", 0.1743, 0.169, 0.778], ["O", "1a", 0.0659, 0.6293, 0.7659], ["O", "1a", 0.4508, 0.4759, 0.0049], ["O", "1a", 0.5154, 0.8693, 0.8142], ["O", "1a", 0.5615, 0.5739, 0.2693], ["O", "1a", 0.6231, 0.1145, 0.9569], ["O", "1a", 0.6483, 0.2143, 0.6196], ["O", "1a", 0.6821, 0.1917, 0.2615], ["O", "1a", 0.5493, 0.6373, 0.681], ["O", "1a", 0.9206, 0.8885, 0.4676], ["O", "1a", 0.9456, 0.5361, 0.5088]], "relaxed_in": "r²SCAN", "starting_structure": "a calculated one from the Materials Project"}, "values": {"electron_mass_mₑ": 0.54, "electron_masses_by_direction_mₑ": {"at 10° from [111]": 0.52, "at 12° from [1−11]": 0.54, "at 23° from [10−1]": 0.55}, "electron_density_of_states_mass_mₑ": 0.53, "effective_density_of_conduction_states_at_300_K_per_cm3": 9.8e+18, "conduction_bottom_at": "Γ", "distance_to_the_next_conduction_band_eV": 2.15, "hole_mass_mₑ": "over 50", "hole_masses_by_direction_mₑ": {"at 25° from the normal to the bc plane": 29, "at 8° from [110]": "over 50", "normal to the ab plane": "over 50"}, "hole_density_of_states_mass_mₑ": 15, "effective_density_of_valence_states_at_300_K_per_cm3": 1.5e+21, "valence_top_at": "Γ", "distance_to_the_next_valence_band_eV": 0.24}, "ground_state": {"method": "r²SCAN", "program": "dft", "energy_above_hull_meV_per_atom": 84, "magnetic_order": "none"}, "notes_on_the_results": {"notes": ["Holes, whose edge lies at Γ: 28.9 mₑ at 25° from the normal to the bc plane, 62 at 8° from [110] and 140 normal to the ab plane, with a harmonic mean of 52. Their density-of-states mass, with all bands and valleys, is 15.1 mₑ. At the edge's own wavevector, the next band lies 0.34 eV lower. Among the states within 0.1 eV of the edge, that vertical distance falls to about 0.24 eV.", "The remaining notes are on the crystal's structure and ground state.", "The crystal's relaxation moved far from the starting structure.", "Another structure of this formula, a measured one (COD 9005576) in space group P1 too but with its atoms arranged differently, lies 82 meV per atom below the crystal."]}, "run_times": {"this_property": ["r²SCAN single point with band energies, 5 runs (26 atoms, 36 k-points): from 16 s (bands at 101 k-points) to 29 s (bands at 320 k-points) on 16 vCPUs (AMD EPYC), summing to 1.9 min.", "BoltzTraP2, band interpolation and Boltzmann transport (26 atoms, 4 bands, 421 irreducible k-points): 6 s on 4 vCPUs (Intel Xeon).", "Together these used 31 vCPU-minutes."]}}